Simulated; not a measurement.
{"title": "Diffusion of Pd through ZrN, by N vacancies", "series": ["Guests in ZrN, on the N site", "Pd in conducting nitrides, on a non-metal's site"], "method": "Plane-wave PAW DFT in our DFT code, in a neutral periodic cell of the ideal crystal, of fixed size, at 0 K, with no zero-point energy or spin–orbit coupling. The learned potential PET-OMat-S 1.0 proposed starting structures, and gives none of the values. r²SCAN relaxed them with quicker settings: a 2×2×2 k-mesh, a smearing of 0.2 eV, coarser grids, larger cores for a host's late metals, and plane waves that fade out around 390 eV. r²SCAN's energies are single points at those structures, on a 6×6×6 mesh (interpolated from a coarser one) with that cutoff at 510 eV and a search for lower electronic and magnetic states, and are extrapolated from a smearing of 0.1 eV to none. PBEsol, RPBE and optB86b-vdW gave single points on the coarse mesh, with spin only where r²SCAN has moments and with those structures stretched to each one's own lattice, and take r²SCAN's correction for the mesh.", "search": "The potential found 3 forms and tried 26 paths between them. r²SCAN then made 4 relaxations, screened the saddles that could matter by single points, and made 5 climbing-image elastic bands, from bent starts. No saddle's vibrations were calculated. The search allows one vacancy, within 5.9 Å of the guest, and at most one host atom on a wrong site, so it leaves out clusters of vacancies. This is diffusion through the perfect lattice, while in a real film grain boundaries are often much faster.", "definitions": "The migration barrier is the highest saddle of the lowest path found on which the guest can travel without end, over the defect's lowest form. The pair has to travel as a whole, so the vacancy must also get round the guest, or leave it and come back. A binding energy is positive where the two attract. The activation energies are the highest saddle over the lone guest on its site, with and without the cost of making the vacancy, and hold at low temperature while few guests are paired. But where a vacancy costs less than the binding energy, most guests on these sites are paired in equilibrium, so the one with equilibrium vacancies counts from the pair, and equals the migration barrier. Clusters aren't allowed for. A guest that prefers another sort of site has to pay that difference too. A removed host atom goes to a reservoir at either of two limits. Each is where the host meets that pure element (hexagonal close-packed Zr; N₂ gas) or, if that comes first, where the other element's vacancies cost nothing. Each method has its own limits, which are named as in r²SCAN. These are outer bounds, which ignore antisites, the host's other compounds and any that the guest would form. A relaxation volume is by how much the defect would swell a free crystal, and directions are on the conventional cell's three axes.", "known_errors": "Against measurements, the main method's activation energies with equilibrium vacancies, taken at a pure element's chemical potential or midway between the two and not at these records' narrower limits, were 51% off on average (2.25 eV, and at worst 101% too high, for Mo in MoSi₂) for 10 cases in TiC, ZrC, NbC, NiAl, MoSi₂, TiSi₂, CoSi₂ and TiN, and 9 were too high. That misses our mark for the values. The other functionals erred alike. The cell's size and the search's limits explain a part. The rest, which wasn't tested, is probably that real samples are off stoichiometry, and diffuse by clusters of defects or along boundaries. So diffusion in a real film may be many decades faster. The barrier wasn't checked apart from the other terms. In tests, a final mesh 1.6 times as dense moved 9 barriers by 0.01 eV on average (0.4% of their size, and 0.03 eV at most), and 21 vacancies' formation energies by 0.03 eV on average (1.4% of their size, and 0.13 eV at most). Cells of twice the size moved 14 barriers by 0.09 eV on average (3.0% of their size, and 0.39 eV at most), and 12 vacancies' formation energies by 0.07 eV on average (2.3% of their size, and 0.29 eV at most). VASP in our DFT code's place moved 7 barriers by 0.01 eV on average (0.3% of their size, and 0.02 eV at most), and 4 vacancies' formation energies by 0.01 eV on average (0.3% of their size, and 0.02 eV at most). The search can miss a lower path or form. Of 53 routes that a test searched again, twice as hard and with other potentials, 4 ended with a saddle or a resting form over 0.1 eV lower, and 2 with one that much higher, by up to 23% of the barrier. Binding energies are less sure in proportion. The denser mesh moved 7 of them by 0.03 eV on average (9% of their size, and 0.06 eV at most), and the larger cells moved 10 by 0.04 eV (10%, and 0.14 eV at most).", "host": {"name": "ZrN", "structure": "rock salt", "space_group": "Fm-3m (225)", "r²SCAN lattice constants, Å": [4.586, 4.586, 4.586], "r²SCAN bulk modulus, GPa": 262, "supercell": "128 sites, at least 12.97 Å from their images", "formation energy, eV per atom": {"r²SCAN": -1.94, "PBEsol": -1.94, "RPBE": -1.54, "optB86b-vdW": -1.95}, "r²SCAN mean Bader charges, e": {"Zr": 1.98, "N": -1.98}, "r²SCAN chemical potentials, in eV from the pure elements'": {"Zr-rich (where N vacancies cost nothing)": {"Zr": -0.4, "N": -3.48}, "N-rich (where Zr vacancies cost nothing)": {"Zr": -2.62, "N": -1.26}}}, "values": {"migration barrier, eV": {"r²SCAN": 3.38, "PBEsol": 3.41, "RPBE": 3.12, "optB86b-vdW": 3.41}, "vacancy's formation energy, eV": {"against pure N": {"r²SCAN": 3.48, "PBEsol": 3.4, "RPBE": 2.63, "optB86b-vdW": 3.5}, "Zr-rich (where N vacancies cost nothing)": {"r²SCAN": 0.0, "PBEsol": 0.0, "RPBE": 0.0, "optB86b-vdW": 0.0}, "N-rich (where Zr vacancies cost nothing)": {"r²SCAN": 2.22, "PBEsol": 2.97, "RPBE": 1.97, "optB86b-vdW": 2.82}}, "activation energy with equilibrium vacancies, eV": {"Zr-rich (where N vacancies cost nothing)": {"r²SCAN": 3.38, "PBEsol": 3.41, "RPBE": 3.12, "optB86b-vdW": 3.41}, "N-rich (where Zr vacancies cost nothing)": {"r²SCAN": 5.57, "PBEsol": 6.34, "RPBE": 5.06, "optB86b-vdW": 6.2}}, "binding energy of the lowest pair, eV": {"r²SCAN": 0.03, "PBEsol": 0.04, "RPBE": 0.02, "optB86b-vdW": 0.03}, "activation energy at a fixed concentration of vacancies, eV": {"r²SCAN": 3.35, "PBEsol": 3.37, "RPBE": 3.09, "optB86b-vdW": 3.38}, "r²SCAN binding energy of a pair 5.62 Å apart, eV": 0.03, "the path's highest hop that moves the guest": {"in which": "the guest moves 3.05 Å", "its top over the lowest pair, eV": {"r²SCAN": 2.5, "PBEsol": 2.52, "RPBE": 2.36, "optB86b-vdW": 2.55}}, "directions": "That barrier is for travel in all three dimensions.", "agreement": "r²SCAN, PBEsol, RPBE and optB86b-vdW put the migration barrier from 3.12 to 3.41 eV, a spread of 9% of r²SCAN's value."}, "rates": {"about": "Each is log₁₀ of a rate in s⁻¹, as ν exp(−E/kT) with that functional's energy. ν is 10 THz, the frequency in a sine-shaped well of the limiting hop's r²SCAN height, length and mass. That leaves out the entropy and the number of equivalent hops, which can add two or more decades, and an error of 0.1 eV is 0.75 decades at 400 °C.", "one pair's passages over the highest saddle": {"100 °C": {"r²SCAN": -32.6, "PBEsol": -33.0, "RPBE": -29.1, "optB86b-vdW": -33.0}, "400 °C": {"r²SCAN": -12.3, "PBEsol": -12.5, "RPBE": -10.3, "optB86b-vdW": -12.5}, "800 °C": {"r²SCAN": -2.8, "PBEsol": -3.0, "RPBE": -1.6, "optB86b-vdW": -3.0}}}, "the lowest form, in r²SCAN": {"form": "The guest is on a site of N, 0.01 Å from its centre. Empty site: N (5.6 Å from the guest).", "guest's nearest atoms' distances, Å": {"Zr": [2.5, 2.5, 2.5, 2.5, 2.5, 2.51]}, "guest's Bader charge, e": -1.6, "guest's Bader volume, Å³": 19.9, "guest's moment, μB": 0.0, "relaxation volume, Å³": 15.6, "atoms around the guest (x y z from it, Å)": "Zr 0.00 -2.50 0.00; Zr -2.50 0.00 0.00; Zr 0.01 0.01 -2.50; Zr 0.01 2.50 0.01; Zr 2.50 0.01 0.01; Zr 0.02 0.02 2.51; N -2.31 -2.31 0.00; N 0.01 -2.31 2.32; N -2.31 0.01 2.32; N 0.00 -2.31 -2.32; N -2.31 0.00 -2.32; N 2.32 0.00 2.31; N 0.00 2.32 2.31; N 2.32 0.00 -2.31; N 0.00 2.32 -2.31; N 2.32 -2.32 0.00; N -2.32 2.32 0.00; N 2.32 2.32 -0.02"}, "the highest saddle, in r²SCAN": {"on a hop in which": "an atom of N moves 3.31 Å", "that atom's nearest atoms' distances, Å": {"Zr": [2.0, 2.04, 2.11], "Pd": [2.15], "N": [2.57]}, "guest's nearest atoms' distances, Å": {"N": [2.15], "Zr": [2.48, 2.48, 2.49, 2.51, 2.55, 2.55]}, "guest's Bader charge, e": -1.36, "guest's Bader volume, Å³": 18.8, "guest's moment, μB": 0.0, "relaxation volume, Å³": 22.2, "atoms around the guest (x y z from it, Å)": "N 0.76 1.34 1.49; Zr -2.48 -0.01 -0.05; Zr 0.01 -2.48 -0.04; Zr 2.49 0.08 -0.01; Zr 0.01 0.00 -2.51; Zr 0.04 2.55 -0.09; Zr -0.06 -0.14 2.55; N -2.28 2.31 -0.03; N -2.31 -0.02 2.31; N 2.33 -2.31 -0.03; N -2.31 -2.33 -0.03; N -2.31 0.01 -2.35; N 2.34 0.01 -2.32; N 0.01 -2.32 -2.35; N -0.02 -2.37 2.31; N 0.01 2.34 -2.36; N 2.43 2.42 -0.14"}, "path": {"about": "Energies here are r²SCAN's with the quicker settings, over form A, which is the lowest with the final ones. These hops can be repeated without end, and each round advances the guest by 1.62 Å along [1 0 1] on average.", "forms": {"A": {"energy, eV": 0.0, "form": "The guest is on a site of N, 0.01 Å from its centre. Empty site: N (5.6 Å from the guest)."}, "B": {"energy, eV": 0.06, "form": "The guest is on a site of N, 0.09 Å from its centre. Empty site: N (3.1 Å from the guest)."}}, "hops": [{"from": "B", "to": "B", "in which": "an atom of N moves 3.31 Å", "top, eV": 3.35}, {"from": "B", "to": "B", "in which": "the guest moves 3.05 Å", "top, eV": 2.52}]}, "run_times": ["r²SCAN relaxation of the perfect supercell, in our DFT code (128 atoms): 57 s on 16 vCPUs (AMD EPYC).", "r²SCAN single points at the full cutoff, on the fine mesh with a search for lower electronic states, and on the coarse mesh, in our DFT code, 7 runs (127 to 128 atoms): 750 to 1,402 s each on 16 vCPUs (AMD EPYC, Intel Xeon).", "single points in PBEsol, RPBE, optB86b-vdW, in our DFT code, 4 runs (127 to 128 atoms): 121 to 1,742 s each on 8 vCPUs (AMD EPYC, Intel Xeon).", "relaxations of a reference crystal or molecule in each functional, in our DFT code, 8 runs (1 to 2 atoms): 6 to 22 s each on 8 vCPUs (AMD EPYC, Intel Xeon).", "a search for forms and paths with the learned potential PET-OMat-S 1.0, which only proposes structures (127 atoms): 351 s on 8 vCPUs (AMD EPYC).", "a stretch of the search for the lowest path, which is many r²SCAN relaxations and elastic bands, in our DFT code (127 atoms): 1,750 s on 16 vCPUs (AMD EPYC).", "a search for single sites' forms with the learned potential PET-OMat-S 1.0, which only proposes structures, 2 runs (127 to 128 atoms): 160 to 353 s each on 4 vCPUs (AMD EPYC).", "r²SCAN relaxations of one site, in our DFT code, 2 runs (127 to 128 atoms): 57 to 80 s each on 8 vCPUs (AMD EPYC)."]}